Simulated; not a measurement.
{"formula": "V5Si3B", "space_group": "P6_3/mcm", "property": "plasma frequency and Fermi velocity", "method": {"name": "r²SCAN", "program": "The DFT code and BoltzTraP2 26.3.1", "known_error": "In our tests on 28 metals, its plasma frequencies missed the measured ones by 13% in the median and were mostly too high, most of all in the magnets Fe and FeSn, at 1.7 and 2.6 times the measured."}, "notes": ["BoltzTraP2 interpolated the bands from 9477 irreducible k-points. The sums over the Fermi surface are at 300 K, without spin–orbit coupling. The plasma frequency is Drude's, unscreened. All electrons are taken to have one mean free path λ, which isn't calculated. Correlations that make electrons heavier are left out."], "values": {"plasma_frequency_eV": 2.93, "rms_fermi_velocity_1e5_m_per_s": 2.61, "resistivity_times_mean_free_path_1e-16_ohm_m2": 16.0, "lowest_plasma_frequency_eV": 2.73, "highest_plasma_frequency_eV": 3.28, "resistivity_times_mean_free_path_along_best_axis_1e-16_ohm_m2": 13.4, "resistivity_times_mean_free_path_along_worst_axis_1e-16_ohm_m2": 17.8}, "structure": {"cell": {"a": 7.17, "c": 4.806}, "sites": [["V", "4d", "1/3", "2/3", 0], ["V", "6g", 0.2475, 0, 0.25], ["Si", "6g", 0.5978, 0, 0.25], ["B", "2b", 0, 0, 0]], "relaxed_in": "r²SCAN", "starting_structure": "a calculated one from the Materials Project"}, "ground_state": {"method": "r²SCAN", "program": "dft", "energy_above_hull_meV_per_atom": 1, "magnetic_order": "none"}, "notes_on_the_results": {"notes": ["The plasma frequency is 2.73 eV in the ab plane and 3.28 along c, with a root mean square of 2.93. On their own k-mesh, these sums have 0.57 states per eV and atom at the Fermi level.", "The resistivity times λ is 17.8 × 10⁻¹⁶ Ω m² in the ab plane and 13.4 along c, with a harmonic mean of 16.0."]}, "run_times": {"this_property": ["r²SCAN single point with band energies, 26 runs (18 atoms, 288 k-points): from 10 s (bands at 48 k-points) to 41 s (bands at 948 k-points) on 16 vCPUs (AMD EPYC), summing to 13 min.", "BoltzTraP2, band interpolation and Boltzmann transport, 5 runs (18 atoms): from 3 s (11 bands, 48 irreducible k-points) to 21 s (12 bands, 1,400 irreducible k-points) on 4 vCPUs (AMD EPYC), summing to 38 s.", "BoltzTraP2, band interpolation and Boltzmann transport, 2 runs (18 atoms, 14 bands): 75 s (3,556 irreducible k-points) and 11 min (9,477 irreducible k-points) on 32 vCPUs (AMD EPYC).", "Together these used 10 vCPU-hours."]}}